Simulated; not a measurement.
{"step": "cyclo[C(CH(CH2)(CH3))CHCHC(CH3)CHCH]* + O* → cyclo[C(C(CH2)(CH3))CHCHC(CH3)CHCH]* + OH*", "face": "Ru(10-15)", "about": "Part of a network of reactions for the thermal atomic layer deposition of Ru on itself. The slab was cut from the crystal at rev-vdW-DF2's lattice (a = 2.711, c = 4.276 Å), and is 7.2 Å thick, with its lowest 50% of atoms held. It has narrow (0001) terraces, between steps of both close-packed sorts. In rev-vdW-DF2's tests of this slab with Cl, CO and an adatom, a finer k-mesh than the energies' moved an energy of adsorption by up to 0.01 eV (0.6%), a wider cell (where the site was the same) by 0.01 eV (0.6%), and more held layers by 0.13 eV (7.0%), where the percentages are of those energies' mean size.", "method": "Plane-wave PAW DFT in our DFT code. rev-vdW-DF2 made the structures and vibrations, from starts that learned potentials proposed, and r²SCAN+rVV10, optB88-vdW and RPBE are single points on those structures. optB88-vdW is close kin to rev-vdW-DF2, so their agreement shows little, and RPBE has no dispersion, so it binds large fragments too weakly. A star marks what is adsorbed. Each fragment is alone in its cell on a clean face, where a film that grows is crowded and rough. Energies are electronic, with no zero-point energy unless they say so. The slab is Ru100, with its lowest 50 atoms held, in a cell of 1.69 nm² by 25 Å, with a dipole correction. Its k-mesh is 2×2 shifted for structures and 2×2 shifted for energies, which are extrapolated from a Gaussian smearing of 0.2 eV. Each energy had a search for lower electronic states. rev-vdW-DF2's also tested for a magnet, and the other methods have spin only where it found one. Wavenumbers are with the slab held still, so by the reduced mass the stretch of a bond to one of its atoms is too low, by up to about half where that atom is much the lighter. Reactants and products are each at their lowest found, and apart, from runs that aren't among those timed here. Atoms count as bonded within 1.22 times the sum of their covalent radii plus 0.1 Å, and hollows of different stacking aren't told apart.", "search": "The learned potential PET-MAD began 18 scans and 40 guesses with the bonds half made, and refined the lowest, which it also tried at 24 other places. Another learned potential climbed from 32 copies of the lowest tops. DFT tried 4 of the lowest paths, and a lower one may exist. Moves between sites and conformers are taken to be faster than the step. One calculator jumped between all these structures, which is the likely cause of any warning on its trajectory's energy.", "known_errors": ["Against 15 barriers of small molecules on Ru, Rh, Ir and NiAl, derived from measurements (three are those of functionals that match molecular beams, one of them RPBE), the mean absolute error was 0.41 eV (46% of the mean size) in rev-vdW-DF2, 0.50 (55%) in r²SCAN+rVV10, 0.35 (39%) in optB88-vdW and 0.16 (18%) in RPBE. On average rev-vdW-DF2 put the 7 from the gas 0.56 eV (77%) too low, the 5 splittings on the surface 0.29 eV (31%) too low and the 3 recombinations 0.28 eV (22%) too high. In rev-vdW-DF2, 29 differences between them of over 0.2 eV (0.87 on average) were 58% off, and 86% had the right sign. So rev-vdW-DF2 missed our pass mark (0.2 eV and 25%, with differences under 50% off and 85% right in sign). RPBE met it. Trends between faces are barely tested. No measured case had a halogen, a precursor or a large ligand, or was on Mo or a silicide.", "A random 162 steps were searched again on PET-MAD alone, about three times as hard and from another seed. In rev-vdW-DF2 its top was over 0.1 eV lower (about 14% of a typical barrier) in 24, and that much higher in 11. Only 10 of the lower ones were converged saddles that lead to the products, and those were at most 0.5 eV lower.", "As a test of the program alone, VASP made r²SCAN+rVV10 single points on the same structures for 1099 steps of smaller fragments without spin. Its barriers differed from our DFT code's by a mean 0.004 eV (0.6% of their mean size), and by at most 0.03."], "outcome": "The top is a saddle that was converged on DFT's forces, with a negative curvature along its mode. DFT relaxations from its two sides gave the structures before and after it. Those could stop at 0.05 eV/Å, so either may be a shelf and no true minimum.", "top_above_the_reactants_eV": {"rev-vdW-DF2": 1.62, "r²SCAN+rVV10": 1.68, "optB88-vdW": 1.78, "RPBE": 2.29, "range": "0.67 eV, 36% of their mean size (0.16 eV without RPBE)"}, "reaction_energy_eV": {"rev-vdW-DF2": -0.27, "r²SCAN+rVV10": -0.31, "optB88-vdW": -0.24, "RPBE": -0.11, "range": "0.20 eV, 86% of their mean size (0.07 eV without RPBE)", "signs": "agree"}, "rates": {"about": "By transition-state theory, at kT/h over the highest in free energy of the top and the two sides, with no tunnelling, diffusion or count of equivalent paths. Where two fragments meet, a constant is per site, and is to be multiplied by both coverages. The adsorbate's atoms vibrate harmonically on a rigid slab, with imaginary modes and those under 50 cm⁻¹ raised to that, which understates the entropy of what is loosely bound.", "°C": [200, 300, 400], "forward": {"rev-vdW-DF2_zero_point_change_to_the_top_eV": -0.22, "rev-vdW-DF2_prefactor_over_the_top_at_300_°C_per_s": "2.2e+12", "log10_rate_constant_per_s": {"rev-vdW-DF2": [-2.7, 0.0, 1.9], "r²SCAN+rVV10": [-3.4, -0.6, 1.4], "optB88-vdW": [-4.4, -1.4, 0.7], "RPBE": [-9.8, -5.9, -3.1], "range": [7.1, 5.9, 5.0], "range_without_RPBE": [1.7, 1.4, 1.2]}}, "backward": {"rev-vdW-DF2_zero_point_change_to_the_top_eV": -0.21, "rev-vdW-DF2_prefactor_over_the_top_at_300_°C_per_s": "1.1e+12", "log10_rate_constant_per_s": {"rev-vdW-DF2": [-5.9, -2.8, -0.5], "r²SCAN+rVV10": [-7.0, -3.7, -1.3], "optB88-vdW": [-7.3, -3.9, -1.5], "RPBE": [-11.3, -7.2, -4.3], "range": [5.4, 4.4, 3.8], "range_without_RPBE": [1.4, 1.1, 1.0]}}}, "in_rev-vdW-DF2": {"apart": {"cyclo[C(CH(CH2)(CH3))CHCHC(CH3)CHCH]*": "C to 1 Ru (×7)", "O*": "O to 2 Ru", "cyclo[C(C(CH2)(CH3))CHCHC(CH3)CHCH]*": "C to 1 Ru (×8)", "OH*": "O to 2 Ru"}, "along_the_path": {"before": {"eV_against_the_top_on_the_structures_mesh": -1.05, "parting_C4–H5_Å": 1.19, "forming_H5–O24_Å": 3.49, "bonded": "C to 2 Ru; C to 1 Ru (×6); H to 1 Ru; O to 2 Ru"}, "top": {"eV_against_the_top_on_the_structures_mesh": 0.0, "parting_C4–H5_Å": 1.42, "forming_H5–O24_Å": 1.36, "bonded": "C to 2 Ru (×2); C to 1 Ru (×5); O to 2 Ru"}, "after": {"eV_against_the_top_on_the_structures_mesh": -0.71, "parting_C4–H5_Å": 2.45, "forming_H5–O24_Å": 0.97, "bonded": "C to 2 Ru; C to 1 Ru (×6); O to 2 Ru"}}, "at_the_top": {"bonds_to_the_slab_Å": {"C1–Ru(s)": [2.15, 2.42], "C4–Ru(s)": [2.41], "C11–Ru(s)": [2.2], "C13–Ru(s)": [2.47, 2.54], "C15–Ru(s)": [2.13], "C20–Ru(s)": [2.42], "C22–Ru(s)": [2.2], "O24–Ru(s)": [1.94, 2.09]}, "own_bonds_Å": {"C1–C4": 1.5, "C4–C6": 1.55, "C4–C10": 1.52, "C10–C11": 1.44, "C11–C13": 1.47, "C13–C15": 1.44, "C15–C16": 1.51, "C15–C20": 1.44, "C10–C22": 1.45, "C20–C22": 1.46}, "bader_charge_e": -1.31, "bader_charges_e": {"C1": -0.27, "C4": -0.15, "C6": 0.04, "C10": -0.04, "C11": -0.12, "C13": -0.14, "C15": -0.09, "C16": 0.03, "C20": -0.14, "C22": -0.12, "O24": -0.91}, "work_function_eV": {"clean": 4.87, "with_it": 4.19}, "d_band_centre_of_the_bonded_atoms_when_clean_eV": -1.41, "largest_move_of_a_slab_atom_Å": 0.14, "wavenumbers_cm-1": "1468i 75 98 102 147 165 176 188 199 237 268 284 290 320 342 361 410 433 442 468 525 548 560 583 601 636 651 735 768 794 816 828 852 935 942 959 987 999 1013 1024 1031 1091 1111 1130 1144 1154 1211 1233 1282 1312 1343 1358 1359 1370 1386 1409 1430 1430 1433 1442 2733 2872 2915 2916 2928 2982 2993 3001 3011 3045 3059 3077", "structure_Å": "C1 0.00 0.00 1.49; H2 -0.09 -1.09 1.27; H3 0.64 0.16 2.37; C4 -1.32 0.71 1.60; H5 -1.65 1.87 0.86; C6 -1.40 1.46 2.96; H7 -0.48 2.06 3.10; H8 -1.46 0.73 3.78; H9 -2.25 2.14 3.01; C10 -2.61 -0.07 1.36; C11 -2.64 -1.51 1.42; H12 -1.73 -2.04 1.70; C13 -3.89 -2.20 1.73; H14 -3.78 -3.22 2.16; C15 -5.09 -1.47 2.09; C16 -6.14 -2.09 2.98; H17 -6.26 -3.16 2.77; H18 -5.86 -1.97 4.04; H19 -7.12 -1.61 2.82; C20 -5.10 -0.07 1.78; H21 -5.90 0.54 2.22; C22 -3.87 0.64 1.42; H23 -3.84 1.70 1.64; O24 -2.42 2.96 0.60; Ru(s) 0.25 1.48 -0.05; Ru(s) 1.59 -0.82 -0.12; Ru(s) -2.97 -1.80 -0.73; Ru(s) -5.61 -1.66 0.04; Ru(s) -4.21 -4.05 0.02; Ru(s) -4.31 0.57 -0.74; Ru(s) -3.02 2.83 -1.40; Ru(s) -0.95 3.95 -0.19"}}, "notes": ["Whatever has over nine atoms other than H is in a wider cell than the rest. Each energy is taken against its own cell's clean slab."], "run_times": ["a search for a fragment's poses with the learned potential PET-MAD (123 atoms): 1,153 s on 16 vCPUs (AMD EPYC).", "a search for a step's saddles with the learned potential PET-MAD (124 atoms): 1,248 s on 16 vCPUs (AMD EPYC).", "rev-vdW-DF2 search for a saddle and its ends in our DFT code, with the learned potential PET-MAD choosing the steps, 3 runs (124 atoms): 1,499 to 16,174 s each on 16 vCPUs (AMD EPYC, Intel Xeon).", "rev-vdW-DF2 relaxation of a slab in our DFT code (100 atoms): 60 s on 16 vCPUs (AMD EPYC).", "rev-vdW-DF2 single point on a slab in our DFT code, with a search for lower electronic states, 3 runs (100 to 124 atoms): 44 to 1,089 s each on 16 vCPUs (AMD EPYC, Intel Xeon).", "r²SCAN+rVV10 single point on a slab in our DFT code, with a search for lower electronic states, 2 runs (100 to 124 atoms): 226 to 296 s each on 16 vCPUs (AMD EPYC).", "optB88-vdW single point on a slab in our DFT code, with a search for lower electronic states, 2 runs (100 to 124 atoms): 54 to 87 s each on 16 vCPUs (AMD EPYC).", "RPBE single point on a slab in our DFT code, with a search for lower electronic states, 2 runs (100 to 124 atoms): 59 to 125 s each on 16 vCPUs (Intel Xeon).", "searches for saddles and their ends with a learned potential, and not DFT (124 atoms): 27 s on one shared H100.", "rev-vdW-DF2 relaxation of a held top in our DFT code, with the learned potential PET-MAD choosing the steps, 2 runs (124 atoms): 177 to 318 s each on 16 vCPUs (AMD EPYC, Intel Xeon).", "rev-vdW-DF2 force constants of an adsorbate by finite differences in our DFT code, 4 runs (124 atoms): 1,442 to 3,507 s each on 16 vCPUs (AMD EPYC, Intel Xeon)."]}